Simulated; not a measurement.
{"formula": "CuAu2Zn6", "space_group": "C2/m", "property": "relaxed structure and formation energy", "method": {"name": "r²SCAN", "program": "our DFT code", "known_error": "On alloys and other crystals with few anions or none in our tests, it missed measured formation enthalpies by 0.05 eV per atom and volumes by 1.5% on average. Its competing phases and elements may have used any of our builds. Put on one zero, their energies agreed within 0.13 meV per atom in nine of ten, but about one magnetic run in fifty ended in another state."}, "notes": ["A learned potential took the relaxation's first steps, and DFT finished it. No distortion of lower symmetry was looked for, except any that an order of spins or orbitals brings, so the crystal may be unstable against one.", "The values with spin–orbit coupling rest on a further run, with no atom moved. All the others leave it out. In our tests on six compounds, our DFT code and VASP differed by 0.01 eV per atom on average in the coupling's effect on the formation energy.", "The hull is built from a list of measured and predicted phases of these elements, in the same method. Most of those were relaxed by a learned potential and then loosely by DFT, which in a few left the potential's cell as it was.", "In our tests the cohesive energies of 22 transition metals missed by 0.4 eV per atom on average, and a compound carries its elements' errors in proportion.", "The states at the Fermi level are averaged over about 0.1 eV.", "A label such as Zn1 counts that element's sites, in the structure's order.", "The formation energy is relative to fcc Cu, fcc Au and hcp Zn.", "Our list of phases has no other structure of this formula, so none was compared."], "values": {"formation_energy_eV_per_atom": -0.134, "energy_above_hull_meV_per_atom": 39, "cohesive_energy_eV_per_atom": 2.31, "band_gap_eV": 0.0, "states_at_fermi_level_per_eV_per_atom": 0.22, "unenhanced_sommerfeld_coefficient_mJ_per_K2_per_mol_of_atoms": 0.51, "density_g_per_cm3": 10.9, "volume_Å3_per_atom": 14.38, "magnetic_order": "none", "formation_energy_with_spin_orbit_eV_per_atom": -0.146, "band_gap_with_spin_orbit_eV": 0.0, "states_at_fermi_level_with_spin_orbit_per_eV_per_atom": 0.22, "dimensions_of_bonding": 3, "is_polar": false, "nearest_neighbours_Å": {"Zn–Zn": 2.64, "Cu–Zn": 2.66, "Au–Zn": 2.68}, "neighbours": {"Cu": "8 Zn (4 at 2.66, 2 at 2.72 and 2 at 2.77 Å) and 4 Au at 2.77 Å [cuboctahedron]", "Au": "10 Zn at 2.68 to 2.75 Å and 2 Cu at 2.77 Å [cuboctahedron]", "Zn1": "3 Au (1 at 2.70 and 2 at 2.72 Å), 8 Zn at 2.71 to 2.80 Å and 1 Cu at 2.72 Å [cuboctahedron]", "Zn2": "3 Cu (2 at 2.66 and 1 at 2.77 Å), 4 Au (1 at 2.68, 2 at 2.73 and 1 at 2.75 Å) and 5 Zn (2 at 2.72, 2 at 2.75 and 1 at 2.81 Å) [cuboctahedron]", "Zn3": "9 Zn at 2.64 to 2.81 Å and 3 Au (2 at 2.74 and 1 at 2.75 Å) [cuboctahedron]"}, "shortest_distances_of_other_pairs_Å": {"Cu–Cu": 3.84, "Au–Au": 3.84}, "lowest_mixture_of_other_formulas": [{"formula": "AuZn3", "space_group": "Pm-3n", "share_of_atoms": 0.415, "formation_energy_eV_per_atom": -0.18, "structure_is_from": "the Materials Project"}, {"formula": "Au2Zn3", "space_group": "Cmcm", "share_of_atoms": 0.296, "formation_energy_eV_per_atom": -0.211, "structure_is_from": "Alexandria"}, {"formula": "Cu5Zn8", "space_group": "I-43m", "share_of_atoms": 0.289, "formation_energy_eV_per_atom": -0.126, "structure_is_from": "the Materials Project"}], "energy_above_that_mixture_meV_per_atom": 39}, "structure": {"cell": {"a": 8.573, "b": 3.837, "c": 8.238, "beta": 107.21}, "sites": [["Cu", "2a", 0, 0, 0], ["Au", "4i", 0.3262, 0, 0.7766], ["Zn", "4i", 0.0029, 0, 0.331], ["Zn", "4i", 0.338, 0, 0.1049], ["Zn", "4i", 0.339, 0, 0.4468]], "relaxed_in": "r²SCAN", "before_relaxation": {"source": "a calculated one from the Alexandria database", "space_group": "C2/m", "cell": {"a": 8.637, "b": 3.995, "c": 8.257, "beta": 107.59}, "sites": [["Cu", "2a", 0, 0, 0], ["Au", "4i", 0.3284, 0, 0.7757], ["Zn", "4i", 0.0022, 0, 0.3288], ["Zn", "4i", 0.3353, 0, 0.1045], ["Zn", "4i", 0.3385, 0, 0.4447]]}}, "notes_on_the_results": {"notes": ["No lower state came from starting with parallel spins."]}, "run_times": {"relaxation_and_ground_state": ["The learned potential PET-MAD, first guess at the structure, which DFT may not use (9 atoms): 12 s on 4 vCPUs (AMD EPYC).", "Our DFT code, r²SCAN single point, 4 runs (9 atoms): from 9 s (240 k-points, light settings) to 19 s (240 k-points, spin-polarised, light settings) on 4 vCPUs (AMD EPYC), summing to 54 s.", "Our DFT code, r²SCAN single point (9 atoms, 675 k-points): 14 s on 16 vCPUs (AMD EPYC).", "Our DFT code, r²SCAN relaxation, 2 runs (9 atoms): 12 s (300 k-points, 7 steps) and 13 s (675 k-points, 6 steps) on 16 vCPUs (AMD EPYC).", "Our DFT code, r²SCAN single point with band energies (9 atoms, 320 k-points, bands at 467 k-points): 13 s on 16 vCPUs (AMD EPYC).", "Our DFT code, r²SCAN single point with density of states (9 atoms, 144 k-points, 1,152-point k-mesh for the density of states): 10 s on 16 vCPUs (AMD EPYC).", "Our DFT code, r²SCAN+SOC single point with density of states (9 atoms, 144 k-points, 1,152-point k-mesh for the density of states): 32 s on 16 vCPUs (AMD EPYC).", "Together these used 29 vCPU-minutes."]}}